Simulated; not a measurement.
{"formula": "Zr2CS", "space_group": "P6_3/mmc", "property": "optical response and colour of a metal", "method": {"name": "r²SCAN", "program": "dft", "known_error": "In our tests on 21 metals, its reflectance near 633 nm missed the measured one by 4 percentage points in the median, but by 19 to 28 in copper, TiN and AuAl₂, and in an earlier test by 38 in VN."}, "notes": ["The spectrum is that of independent particles, without local fields or spin–orbit coupling. The free electrons' damping isn't calculated, but taken as 0.1 eV. The transitions between bands are smeared by 0.1 eV, and their lifetimes, which would smooth peaks and dips, are left out.", "A reflectance is a flat surface's at normal incidence, and the colour is that of its mirror reflection in daylight. They and ε are means over polarisations. The film is free-standing and has that mean ε, and the sunlight is AM1.5G. The sphere is far smaller than the wavelength, and a value for a range is a mean over photon energy.", "The lowest plasmon is taken as the first energy at which ε₁ rises through zero with an ε₂ under 2, or under 5 if that zero is sharp. The strongest peak of energy loss can lie far higher. Over 8 eV ε₁ often grazes zero, so the plasmon can be many eV wide, and another zero could have counted. Its energy hasn't been tested against measurement."], "structure": {"cell": {"a": 3.429, "c": 12.187}, "sites": [["Zr", "4f", "1/3", "2/3", 0.6003], ["C", "2a", 0, 0, 0], ["S", "2c", "1/3", "2/3", 0.25]], "relaxed_in": "r²SCAN", "starting_structure": "a measured one from the Crystallography Open Database"}, "values": {"unscreened_plasma_energy_of_free_electrons_eV": 3.27, "least_unscreened_plasma_energy_over_polarisations_eV": 2.42, "polarisation_of_plasmon_and_onset": "across c", "lowest_plasmon_eV": 20.86, "interband_onset_eV": null, "reflectance_percent": {"450 nm": 38, "550 nm": 43, "633 nm": 48, "650 nm": 49}, "permittivity_at_633_nm": {"ε1": 0.03, "ε2": 11}, "interband_ε2": {"0.5 eV": 45, "0.75 eV": 41, "1 eV": 36, "1.25 eV": 30, "1.5 eV": 20, "2 eV": 11, "3 eV": 8.7, "5 eV": 8.6}, "colour_CIELAB": {"L*": 73, "a*": 1, "b*": 8, "C*": 8}, "sunlight_absorbed_by_an_opaque_piece_percent": 47, "daylight_through_a_10_nm_film_percent": 40, "width_of_hyperbolic_range_eV": 0.0, "absorption_of_a_small_sphere_in_water_um2_per_um3": {"400 to 700 nm": 22, "700 to 1350 nm": 5.7}, "mean_interband_ε2_from_800_to_2500_nm": 34}, "ground_state": {"method": "r²SCAN", "program": "dft", "energy_above_hull_meV_per_atom": 0, "magnetic_order": "none"}, "notes_on_the_results": {"notes": ["The free electrons' plasma energy is 3.27 eV (3.6 across c and 2.4 along c). The plasmon is given for light polarised across c, where the crystal conducts best. That polarisation's ε₁ first rises through zero at 2.78 eV, but with an ε₂ of 6.5 that is too damped to count as a plasmon. The lowest zero that is sharp, or has little loss, is the plasmon at 20.86 eV.", "Up to 8 eV, the mean ε₂ of the transitions between bands has a local peak of 10 at 6.5 eV. For light polarised across c, the ε₂ of the transitions between bands is already over 1 at 0.3 eV, the lowest energy that is looked at, so no onset is given. A clear window, in which it stays under 1 just above the plasmon, is looked for only where the plasmon lies under 5 eV.", "At 633 nm, by axis, ε is −4.1 + 11i across c and 8.3 + 11i along c. Depending on the polarisation, it reflects 53% across c and 38% along c, a contrast of 15 points.", "The absorption of a small sphere of it in water has no strong, clear peak between 0.5 and 5 eV. The sphere's plasmon needs ε₁ near −3.5 and a small ε₂.", "From 0.38 eV to 2.78 eV, ε₁ is negative for one polarisation and positive for another, and that is the widest of several such stretches. But to count as hyperbolic it has to be larger in size than ε₂ in both, and no such range is 0.05 eV wide. Within that stretch it comes nearest at 1.84 eV, where ε is −6.4 + 11i across c and 6.9 + 11i along c."]}, "run_times": {"this_property": ["r²SCAN single point with independent-particle optics (8 atoms, 676 k-points, 58 empty bands): 8.1 min on 4 vCPUs (AMD EPYC)."]}}